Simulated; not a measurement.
{"series": "Permittivity and gap: rutile TiO₂ with n times 1 Al for Ti and 1 V for Ti, in the lowest arrangement found, stress-free", "what_changes": "the share", "about": "These values are gathered from the members' own records, and the series may have further members that aren't given here. A pair of members is compared in the methods that have both. The methods disagree on it if two put it in opposite orders, each by more than any stated margin, and it's otherwise too close to tell if one is within that margin. Signs are counted likewise. A percentage is null where the mean size is within the margin. Agreement between methods doesn't show that they're right.", "quantities": [{"quantity": "1000 over the mean static permittivity", "methods_and_checks": [{"for": ["n = 0"], "about": "DFT in VASP at 0 K, in small ordered cells, from structures that the learned potential PET-MAD proposed. Each functional has its own relaxations. A ferroelectric cell's permittivity is that of one frozen domain. So a dopant or strain that makes it more polar can lower it here, and yet raise it at room temperature, by bringing the Curie point nearer. No such permittivity has a check against measurements. Of the checks against measurements that bear on such cells, r²SCAN+rVV10 passed 1 and missed 2, as the members' records say. Undoped rutile TiO₂ is much too soft here. Its permittivity in r²SCAN+rVV10 is about 270 along a and 440 along c, against a measured 90 and 167 at room temperature, and 115 and 251 at 4 K (Samara and Peercy). So it probably turns polar too readily with strain or dopants. In PBEsol even the stress-free crystal distorts, by its vibration at (½, ½, ¼), which the real one doesn't."}, {"for": ["n = 1 in 16 formula units, Ti₁₄AlVO₃₂", "n = 1 in 8 formula units, Ti₆AlVO₁₆"], "about": "DFT in VASP at 0 K, in small ordered cells, from structures that the learned potential PET-MAD proposed. Each functional has its own relaxations. A ferroelectric cell's permittivity is that of one frozen domain. So a dopant or strain that makes it more polar can lower it here, and yet raise it at room temperature, by bringing the Curie point nearer. No such permittivity has a check against measurements. Of the checks against measurements that bear on such cells, r²SCAN+rVV10 passed 1 and missed 3, as the members' records say. It missed the check of changes with doping and alloying. A doped cell is one arrangement in one shape of cell, either of which can decide the sign of a change. Undoped rutile TiO₂ is much too soft here. Its permittivity in r²SCAN+rVV10 is about 270 along a and 440 along c, against a measured 90 and 167 at room temperature, and 115 and 251 at 4 K (Samara and Peercy). So it probably turns polar too readily with strain or dopants. In PBEsol even the stress-free crystal distorts, by its vibration at (½, ½, ¼), which the real one doesn't."}], "members": [{"member": "n = 0", "note": "Its own record lists a doubt.", "r²SCAN+rVV10": 3.1, "PBEsol": 2.1, "LDA": 4.1}, {"member": "n = 1 in 16 formula units, Ti₁₄AlVO₃₂", "note": "By formal charges, its ions' shifts give a polarisation in µC/cm² of 8.6 in r²SCAN+rVV10, 10 in PBEsol and 8 in the LDA. Its own record lists a doubt.", "r²SCAN+rVV10": 6.5, "PBEsol": 4.6, "LDA": 6.6}, {"member": "n = 1 in 8 formula units, Ti₆AlVO₁₆", "note": "By formal charges, its ions' shifts give a polarisation in µC/cm² of 11.9 in r²SCAN+rVV10, 12.2 in PBEsol and 12.1 in the LDA. Its own record lists a doubt.", "r²SCAN+rVV10": 17.5, "PBEsol": 16.9, "LDA": 15.5}], "agreement": {"margin": 0.4, "all methods": {"on_each_member's_sign": {"agree": 3, "disagree": 0}, "on_each_pair's_order": {"agree": 3, "disagree": 0}}, "PBEsol against r²SCAN+rVV10": {"on_each_member's_sign": {"agree": 3, "disagree": 0}, "on_each_pair's_order": {"agree": 3, "disagree": 0}, "mean_difference": -1.17, "mean_absolute_difference_as_percent_of_the_mean_size": 12.9, "mean_absolute_difference_in_changes_between_members_as_percent_of_their_mean_size": 9.0}, "LDA against r²SCAN+rVV10": {"on_each_member's_sign": {"agree": 3, "disagree": 0}, "on_each_pair's_order": {"agree": 3, "disagree": 0}, "mean_difference": -0.3, "mean_absolute_difference_as_percent_of_the_mean_size": 11.4, "mean_absolute_difference_in_changes_between_members_as_percent_of_their_mean_size": 20.8}}}, {"quantity": "the permittivity between fields of ±1 MV/cm along the most polarisable axis", "methods_and_checks": [{"for": ["n = 0"], "about": "DFT in VASP at 0 K, in small ordered cells, from structures that the learned potential PET-MAD proposed. Each functional has its own relaxations. Of the checks against measurements that bear on such cells, r²SCAN+rVV10 passed none and missed 1, as the members' records say."}, {"for": ["n = 1 in 16 formula units, Ti₁₄AlVO₃₂", "n = 1 in 8 formula units, Ti₆AlVO₁₆"], "about": "DFT in VASP at 0 K, in small ordered cells, from structures that the learned potential PET-MAD proposed. Each functional has its own relaxations. Of the checks against measurements that bear on such cells, r²SCAN+rVV10 passed none and missed 1, as the members' records say. A doped cell is one arrangement in one shape of cell, either of which can decide the sign of a change."}], "members": [{"member": "n = 0", "note": "Its own record lists a doubt.", "r²SCAN+rVV10": 304.0, "PBEsol": 415.0, "LDA": 272.0}, {"member": "n = 1 in 16 formula units, Ti₁₄AlVO₃₂", "note": "Its own record lists a doubt.", "r²SCAN+rVV10": 168.0, "PBEsol": 220.0, "LDA": 161.0}, {"member": "n = 1 in 8 formula units, Ti₆AlVO₁₆", "note": "Its own record lists a doubt.", "r²SCAN+rVV10": 63.0, "PBEsol": 69.7, "LDA": 68.0}], "agreement": {"margin": 8.2, "all methods": {"on_each_member's_sign": {"agree": 3, "disagree": 0}, "on_each_pair's_order": {"agree": 3, "disagree": 0}}, "PBEsol against r²SCAN+rVV10": {"on_each_member's_sign": {"agree": 3, "disagree": 0}, "on_each_pair's_order": {"agree": 3, "disagree": 0}, "mean_difference": 56.6, "mean_absolute_difference_as_percent_of_the_mean_size": 31.7, "mean_absolute_difference_in_changes_between_members_as_percent_of_their_mean_size": 43.3}, "LDA against r²SCAN+rVV10": {"on_each_member's_sign": {"agree": 3, "disagree": 0}, "on_each_pair's_order": {"agree": 3, "disagree": 0}, "mean_difference": -11.3, "mean_absolute_difference_as_percent_of_the_mean_size": 8.2, "mean_absolute_difference_in_changes_between_members_as_percent_of_their_mean_size": 15.4}}}, {"quantity": "the gap, in eV", "methods_and_checks": [{"for": ["n = 0"], "about": "DFT in VASP at 0 K, in small ordered cells, from structures that the learned potential PET-MAD proposed. Each functional has its own relaxations, but for the hybrids and any G₀W₀, which are on the r²SCAN+rVV10 structures. Of the checks against measurements that bear on such cells, HSE06 passed 1 and missed none, as the members' records say."}, {"for": ["n = 1 in 16 formula units, Ti₁₄AlVO₃₂", "n = 1 in 8 formula units, Ti₆AlVO₁₆"], "about": "DFT in VASP at 0 K, in small ordered cells, from structures that the learned potential PET-MAD proposed. Each functional has its own relaxations, but for the hybrids and any G₀W₀, which are on the r²SCAN+rVV10 structures. Of the checks against measurements that bear on such cells, HSE06 passed 1 and missed none, as the members' records say. A doped cell is one arrangement in one shape of cell, either of which can decide the sign of a change."}], "members": [{"member": "n = 0", "note": "Its own record lists a doubt.", "r²SCAN+rVV10": 2.21, "PBEsol": 1.87, "LDA": 1.84, "HSE06": 3.4, "dielectric-dependent hybrid": 3.0, "G₀W₀": 3.56}, {"member": "n = 1 in 16 formula units, Ti₁₄AlVO₃₂", "note": "Its own record lists a doubt.", "r²SCAN+rVV10": 1.89, "PBEsol": 1.66, "LDA": 1.59, "HSE06": 3.03, "dielectric-dependent hybrid": 2.78}, {"member": "n = 1 in 8 formula units, Ti₆AlVO₁₆", "note": "Its own record lists a doubt.", "r²SCAN+rVV10": 1.9, "PBEsol": 1.67, "LDA": 1.58, "HSE06": 3.01, "dielectric-dependent hybrid": 2.85}], "agreement": {"margin": 0.02, "all methods": {"on_each_member's_sign": {"agree": 3, "disagree": 0}, "on_each_pair's_order": {"agree": 2, "disagree": 0, "too_close_to_tell": 1}}, "PBEsol against r²SCAN+rVV10": {"on_each_member's_sign": {"agree": 3, "disagree": 0}, "on_each_pair's_order": {"agree": 2, "disagree": 0, "too_close_to_tell": 1}, "mean_difference": -0.267, "mean_absolute_difference_as_percent_of_the_mean_size": 13.3, "mean_absolute_difference_in_changes_between_members_as_percent_of_their_mean_size": 34.4}, "LDA against r²SCAN+rVV10": {"on_each_member's_sign": {"agree": 3, "disagree": 0}, "on_each_pair's_order": {"agree": 2, "disagree": 0, "too_close_to_tell": 1}, "mean_difference": -0.33, "mean_absolute_difference_as_percent_of_the_mean_size": 16.5, "mean_absolute_difference_in_changes_between_members_as_percent_of_their_mean_size": 21.9}, "HSE06 against r²SCAN+rVV10": {"on_each_member's_sign": {"agree": 3, "disagree": 0}, "on_each_pair's_order": {"agree": 2, "disagree": 0, "too_close_to_tell": 1}, "mean_difference": 1.15, "mean_absolute_difference_as_percent_of_the_mean_size": 57.3, "mean_absolute_difference_in_changes_between_members_as_percent_of_their_mean_size": 25.0}, "dielectric-dependent hybrid against r²SCAN+rVV10": {"on_each_member's_sign": {"agree": 3, "disagree": 0}, "on_each_pair's_order": {"agree": 2, "disagree": 0, "too_close_to_tell": 1}, "mean_difference": 0.877, "mean_absolute_difference_as_percent_of_the_mean_size": 43.8, "mean_absolute_difference_in_changes_between_members_as_percent_of_their_mean_size": 50.0}}}]}